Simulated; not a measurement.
{"formula": "BaRuO3", "space_group": "Pm-3m", "property": "magnetic ordering temperature, exchange couplings and magnons", "method": {"name": "r²SCAN linear response, with a classical Monte Carlo", "program": "The DFT code and UppASD 6.0.2"}, "notes": ["These values belong to the calculated collinear order, which may well not be the real one, and another order would have others.", "The spins are turned slightly, with all the electrons free to relax, and the energy is mapped on E = −Σ J e·e over pairs of unit vectors, so a positive J favours parallel spins.", "The Curie–Weiss temperature is much rougher than an ordering temperature, and can have the wrong sign where couplings compete.", "A coupling's neighbours are the number of such pairs that an atom of its first site has, on average.", "The remaining notes are on the crystal's structure and ground state.", "Without a U, r²SCAN can turn an insulating oxide or halide with moments into a metal.", "r²SCAN can give a metal moments that are too large, or that the real one lacks, and can choose the wrong order."], "caution": "Some of these results are doubtful; see the notes after them.", "structure": {"cell": {"a": 4.02}, "sites": [["Ba", "1a", 0, 0, 0], ["Ru", "1b", 0.5, 0.5, 0.5], ["O", "3c", 0, 0.5, 0.5]], "relaxed_in": "r²SCAN", "starting_structure": "a calculated one from the Open Quantum Materials Database"}, "values": {"curie_temperature_K": 495, "mean_field_temperature_K": 773, "curie_weiss_temperature_K": 773, "model_keeps_the_order": true, "magnon_bandwidth_meV": 512, "spin_wave_stiffness_meV_Å2": 408, "exchange_stiffness_pJ_per_m": 5.6, "mean_spins_with_what_they_induce_μB": {"Ru": 2.23}, "chief_couplings": [{"pair": "Ru–Ru", "distance_Å": 4.02, "neighbours": 6, "J_meV": 44.2}, {"pair": "Ru–Ru", "distance_Å": 5.68, "neighbours": 12, "J_meV": -5.8}, {"pair": "Ru–Ru", "distance_Å": 8.04, "neighbours": 4, "J_meV": -4.9}, {"pair": "Ru–Ru", "distance_Å": 8.04, "neighbours": 2, "J_meV": -3.0}, {"pair": "Ru–Ru", "distance_Å": 8.99, "neighbours": 24, "J_meV": {"from": 0.8, "to": 1.2}}]}, "measured": ["Measured: Curie temperature 60 K (cubic perovskite, synthesised at 18 GPa)."], "ground_state": {"method": "r²SCAN", "program": "dft", "energy_above_hull_meV_per_atom": 32, "magnetic_order": "ferromagnetic"}, "notes_on_the_results": {"notes": ["An oxide or a halide without a gap is often a false metal, whose couplings can be far from the real crystal's.", "In this calculation it is a metal. The moment on O (0.22 μB) counts as induced, and not as a spin. Induced moments are by Hirshfeld's partitioning.", "All of one atom's couplings add up to: Ru +200 meV. The model fades them out between 12 and 24 Å, and each sum is of the faded ones, though the chief couplings are given whole.", "In the model this order is stable against every small turn, so no spiral, canting or other order lies lower.", "Couplings that oppose this order cancel 35% of those that favour it. The Monte Carlo's figure is sensitive to errors in that share.", "The magnons are from linear spin-wave theory without anisotropy. The higher magnons would be broadened by the electrons' spin flips.", "The response is on a k-mesh of 432 points, with a smearing of 0.1 eV.", "A metal's distant couplings converge slowly. In our test on 142 metals of up to 16 atoms, by the force theorem, a k-mesh 1.5 times as fine, with the couplings faded out by 36 Å, changed the mean-field temperature by a median 1%. It changed those stiffnesses and magnon speeds that we would give as values by a median 3%, and one in ten by over 14%, and it reversed the order's stability against small turns in 9 of the metals.", "The remaining notes are on the crystal's structure and ground state.", "The crystal's relaxation began in space group Pnma with 20 atoms in the primitive cell, and ended within 0.03 Å of the higher symmetry of space group Pm-3m.", "The crystal lies 32 meV per atom above another structure of this formula, one from the Materials Project in space group P6_3/mmc.", "The ground state leaves out spin–orbit coupling, which is strong on Ru, and can change or remove the moments, and with them the order and any gap."]}, "run_times": {"this_property": ["r²SCAN single point (20 atoms, 64 k-points, spin-polarised, light settings): 24 s on 4 vCPUs (AMD EPYC).", "r²SCAN single point with exchange couplings (20 atoms, 432 k-points, spin-polarised): 14 min on 8 vCPUs (Intel Xeon).", "UppASD, classical Heisenberg Monte Carlo temperature scan with the model's ground state and spin waves (4 spins and 1,788 couplings per cell, supercells of some thousands of spins): 6.5 min on 2 vCPUs (AMD EPYC).", "Together these used 2.0 vCPU-hours."]}}